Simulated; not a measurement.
{"formula": "Ca4YO(BO3)3", "space_group": "Cm", "property": "Seebeck coefficient against doping and temperature", "of": {"carriers": "electrons"}, "method": {"name": "Boltzmann equation at a constant relaxation time, on HSE06's bands with spin–orbit coupling, as our own script fitted them to its levels and r²SCAN's", "program": "The DFT code and BoltzTraP2 26.3.1", "known_error": "In our only tests with gaps over 1 eV in r²SCAN, on three oxides and TiCoSb, whose gaps reach 2.2 eV, it fell short of all 14 measured coefficients, typically by a third."}, "notes": ["BoltzTraP2 interpolated the bands from 128 k-points that symmetry leaves distinct, and misses further points near the edges by about 1 meV.", "Each mass is that of one parabolic band with as many electrons and the same conductivity or Seebeck coefficient.", "The values without an axis are for grains of all orientations side by side. In so low a symmetry the axes are the conductivity's principal ones, which are found anew at each doping and temperature.", "While one sign of carrier conducts, the coefficient depends on how the relaxation time changes with energy, and not on its length. The second set of values has scattering in proportion to the density of states, which in doped crystals missed measurements by more, nearly always falling short, and sometimes had the wrong sign.", "The highest power factor is sought among the dopings of 10¹⁷ to 10²¹ per cm³ that give the coefficient the carriers' own sign, and leave the Fermi level within 0.5 eV of the gap.", "Doping only moves the Fermi level in the static crystal's bands, which is crude at 10²¹ per cm³. Phonon drag and polarons are left out, and whether the crystal can be so doped or so heated isn't calculated.", "The remaining notes are on the crystal's structure and ground state.", "The gap in r²SCAN is typically 20 to 30% too narrow, by our tests."], "values": {"net_doping_per_cm3": [1e+18, 1e+19, 1e+20, 1e+21], "seebeck_coefficient_microvolt_per_K": {"300 K": [-430, -238, -84, -29], "600 K": [-527, -331, -156, -51], "900 K": [-591, -394, -208, -70]}, "seebeck_coefficient_with_scattering_by_density_of_states_microvolt_per_K": {"300 K": [-377, -188, -43, -26], "600 K": [-463, -267, -90, -42], "900 K": [-518, -321, -136, -59]}, "seebeck_coefficient_by_axis_microvolt_per_K": {"best conducting": {"300 K": [-434, -241, -92, -41], "600 K": [-542, -346, -175, -69], "900 K": [-616, -419, -236, -89]}, "second": {"300 K": [-432, -239, -81, 5], "600 K": [-520, -323, -142, 1], "900 K": [-568, -371, -180, -9]}, "third": {"300 K": [-423, -230, -71, 26], "600 K": [-503, -306, -121, 31], "900 K": [-546, -348, -155, 20]}}, "conductivity_over_relaxation_time_1e18_per_ohm_m_s": {"300 K": [0.046, 0.45, 4.1, 23], "600 K": [0.041, 0.4, 3.7, 22], "900 K": [0.035, 0.35, 3.3, 21]}, "conductivity_over_relaxation_time_by_axis_1e18_per_ohm_m_s": {"best conducting": {"300 K": [0.065, 0.64, 6.1, 52], "600 K": [0.061, 0.61, 5.9, 51], "900 K": [0.058, 0.58, 5.7, 50]}, "second": {"300 K": [0.041, 0.41, 3.7, 13], "600 K": [0.036, 0.36, 3.2, 12], "900 K": [0.029, 0.29, 2.6, 10]}, "third": {"300 K": [0.031, 0.31, 2.5, 4.1], "600 K": [0.025, 0.24, 2.0, 4.0], "900 K": [0.018, 0.18, 1.5, 3.8]}}, "fermi_level_above_the_conduction_band_bottom_eV": {"300 K": [-0.06, 0.0, 0.12, 0.37], "600 K": [-0.19, -0.06, 0.09, 0.37], "900 K": [-0.34, -0.16, 0.04, 0.36]}, "conductivity_mass_in_electron_masses": {"300 K": [0.62, 0.62, 0.69, 1.2], "600 K": [0.69, 0.7, 0.76, 1.3], "900 K": [0.8, 0.81, 0.87, 1.3]}, "seebeck_mass_in_electron_masses": {"300 K": [0.61, 0.61, 0.64, 0.95], "600 K": [0.65, 0.65, 0.69, 0.86], "900 K": [0.71, 0.71, 0.74, 0.8]}, "highest_power_factor_over_relaxation_time_1e10_W_per_m_K2_s": {"300 K": 3.2, "600 K": 9.2, "900 K": 16}, "doping_at_that_power_factor_per_cm3": {"300 K": 4e+19, "600 K": 2e+20, "900 K": 3e+20}, "seebeck_coefficient_at_that_power_factor_microvolt_per_K": {"300 K": -138, "600 K": -124, "900 K": -142}, "gap_of_these_bands_eV": 6.25}, "structure": {"cell": {"a": 8.056, "b": 15.989, "c": 3.524, "beta": 101.22}, "sites": [["Ca", "4b", 0, 0.1121, 0], ["Ca", "4b", 0.1206, 0.317, 0.326], ["Y", "2a", 0.3615, 0, 0.6756], ["B", "2a", 0.7316, 0, 0.3722], ["B", "4b", 0.3081, 0.194, 0.7538], ["O", "2a", 0.1898, 0, 0.0958], ["O", "2a", 0.557, 0, 0.2762], ["O", "4b", 0.1494, 0.1729, 0.5569], ["O", "4b", 0.3179, 0.4254, 0.4201], ["O", "4b", 0.3297, 0.2684, 0.9514], ["O", "4b", 0.4442, 0.1411, 0.7492]], "relaxed_in": "r²SCAN", "starting_structure": "a calculated one from the Materials Project"}, "ground_state": {"method": "r²SCAN", "program": "dft", "energy_above_hull_meV_per_atom": 2, "magnetic_order": "none"}, "notes_on_the_results": {"notes": ["The bands are r²SCAN's, corrected by a fit to HSE06's own levels at 39 k-points. Near the edges the fit misses a point that is left out of it by about 4 meV, on average.", "The bands have a gap of 6.25 eV, against a gap of 5.14 eV in r²SCAN with spin–orbit coupling.", "Within 0.3 eV of their bottom, the conduction bands have minima at Γ (one valley)."]}, "run_times": {"this_property": ["r²SCAN+SOC single point with band energies, 5 runs (18 atoms, 48 k-points): from 19 s (bands at 9 k-points) to 71 s (bands at 93 k-points) on 16 vCPUs (AMD EPYC), summing to 2.9 min.", "Gaussian-process model of a hybrid's correction to the bands, 3 runs: 1 to 2 s each on 4 vCPUs (AMD EPYC), summing to 5 s.", "HSE06+SOC single point with band energies, 2 runs (18 atoms, 20 k-points, light settings): 1.7 min (bands at 12 k-points) and 3.0 min (bands at 18 k-points) on 16 vCPUs (AMD EPYC).", "BoltzTraP2, band interpolation and Boltzmann transport (18 atoms, 24 bands, 128 irreducible k-points): 9 s on 4 vCPUs (AMD EPYC).", "BoltzTraP2, band interpolation and search for valleys (18 atoms, 24 bands, 128 irreducible k-points): 3 s on 4 vCPUs (AMD EPYC).", "Together these used 2.0 vCPU-hours."]}}